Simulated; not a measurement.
{"formula": "CrFeGe2", "space_group": "P2_1", "property": "relaxed structure and formation energy", "method": {"name": "r²SCAN", "program": "dft", "known_error": "On magnetic metals in our tests, it missed measured formation enthalpies by 0.08 eV per atom and volumes by 2% on average. Its competing phases and elements may have used any of our builds. Put on one zero, their energies agreed within 0.13 meV per atom in nine of ten, but about one magnetic run in fifty ended in another state."}, "notes": ["A learned potential took the relaxation's first steps, and DFT finished it. No distortion of lower symmetry was looked for, except any that an order of spins or orbitals brings, so the crystal may be unstable against one.", "The hull is built from a list of measured and predicted phases of these elements, in the same method. Most of those were relaxed by a learned potential and then loosely by DFT, which in a few left the potential's cell as it was.", "In our tests the cohesive energies of 22 transition metals missed by 0.4 eV per atom on average, and a compound carries its elements' errors in proportion.", "The states at the Fermi level are averaged over about 0.1 eV.", "A label such as Ge1 counts that element's sites, in the structure's order.", "Our list of phases has no other structure of this formula, so none was compared.", "The relaxed crystal is itself among the listed phases, one from the Materials Project.", "r²SCAN puts the magnetic metals Cr, Fe and Co too low in energy beside many of their compounds, so one that has been made can seem unstable, most of all where that element is among its competing phases. In our tests, the formation energies of CoSb, Co₂P, Zr₂Co, HfCo₂, FeGe, FeSi and Cr₃Si lay about 0.1 to 0.2 eV per atom above measured ones, but those of Pt's alloys with Cr or Fe (CrPt₃, FePt, FePt₃ and Fe₃Pt) lay about as far below.", "r²SCAN can give a metal moments that are too large, or that the real one lacks, and can choose the wrong order."], "values": {"formation_energy_eV_per_atom": 0.064, "energy_above_hull_meV_per_atom": 93, "cohesive_energy_eV_per_atom": 3.91, "band_gap_eV": 0.0, "states_at_fermi_level_per_eV_per_atom": 0.27, "unenhanced_sommerfeld_coefficient_mJ_per_K2_per_mol_of_atoms": 0.64, "density_g_per_cm3": 7.81, "volume_Å3_per_atom": 13.46, "magnetic_order": "ferromagnetic", "kind_of_order_is_decided_in_this_method": true, "net_moment_μB_per_formula_unit": 4.03, "dimensions_of_bonding": 3, "is_polar": true, "nearest_neighbours_Å": {"Fe–Ge": 2.38, "Cr–Ge": 2.45}, "neighbours": {"Cr": "7 Ge at 2.45 to 2.67 Å, 4 Fe at 2.80 to 2.96 Å and 2 Cr at 2.99 Å", "Fe": "7 Ge at 2.38 to 2.69 Å, 4 Cr at 2.80 to 2.96 Å and 2 Fe at 2.95 Å", "Ge1": "3 Cr (1 at 2.45, 1 at 2.47 and 1 at 2.67 Å), 4 Fe (2 at 2.50, 1 at 2.66 and 1 at 2.69 Å) and 6 Ge at 2.90 to 2.96 Å", "Ge2": "3 Fe (1 at 2.38, 1 at 2.48 and 1 at 2.67 Å), 4 Cr (1 at 2.49, 1 at 2.51 and 2 at 2.65 Å) and 6 Ge at 2.90 to 2.99 Å"}, "lowest_mixture_of_other_formulas": [{"formula": "Cr5Ge3", "space_group": "I4/mcm", "share_of_atoms": 0.4, "formation_energy_eV_per_atom": -0.012, "structure_is_from": "the Materials Project"}, {"formula": "Fe3Ge", "space_group": "Pm-3m", "share_of_atoms": 0.333, "formation_energy_eV_per_atom": -0.075, "structure_is_from": "the Materials Project"}, {"formula": "Ge", "share_of_atoms": 0.267}], "energy_above_that_mixture_meV_per_atom": 93}, "structure": {"cell": {"a": 4.727, "b": 4.8, "c": 4.746, "beta": 91.26}, "sites": [["Cr", "2a", 0.1485, 0, 0.1198], ["Fe", "2a", 0.3662, 0.7252, 0.618], ["Ge", "2a", 0.1573, 0.2038, 0.5969], ["Ge", "2a", 0.3399, 0.5184, 0.0953]], "relaxed_in": "r²SCAN", "before_relaxation": {"source": "a calculated one from the Materials Project", "space_group": "P2_1", "cell": {"a": 4.726, "b": 4.71, "c": 4.739, "beta": 90.09}, "sites": [["Cr", "2a", 0.1309, 0, 0.1092], ["Fe", "2a", 0.3619, 0.7281, 0.6156], ["Ge", "2a", 0.1602, 0.2059, 0.59], ["Ge", "2a", 0.3458, 0.519, 0.0963]]}}, "notes_on_the_results": {"notes": ["The formation energy is relative to antiferromagnetic bcc Cr, ferromagnetic bcc Fe and diamond Ge.", "Its electrons could fill whole bands, but these overlap the next by at least 1.43 eV."]}, "run_times": {"relaxation_and_ground_state": ["The learned potential PET-OMat, first guess at the structure, which DFT may not use (8 atoms): 8 s on 4 vCPUs (AMD EPYC).", "r²SCAN single point, 7 runs (8 atoms): from 12 s (288 k-points, light settings) to 40 s (288 k-points, spin-polarised, light settings) on 4 vCPUs (AMD EPYC), summing to 2.6 min.", "r²SCAN single point, 22 runs (spin-polarised): from 9 s (16 atoms, 144 k-points, light settings) to 46 s (16 atoms, 432 k-points) on 16 vCPUs (AMD EPYC), summing to 6.7 min.", "r²SCAN relaxation, 4 runs (spin-polarised): from 21 s (8 atoms, 360 k-points, 7 steps) to 48 s (16 atoms, 180 k-points, 8 steps) on 16 vCPUs (AMD EPYC), summing to 2.5 min.", "r²SCAN single point with band energies (8 atoms, 864 k-points, bands at 534 k-points, spin-polarised): 49 s on 16 vCPUs (AMD EPYC).", "Together these used 2.9 vCPU-hours."]}}